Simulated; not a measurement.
{"formula": "Ca2Au3In", "space_group": "Imm2", "property": "Bader charges", "method": {"name": "r²SCAN, with Bader's analysis of the density", "program": "our DFT code", "known_error": "In our tests on over 100 crystals, our DFT code's and VASP's mean charges of an element differed by 0.01 e in the median, and by about 0.3 e at most, in perchlorates, where our DFT code's match a calculation with all the electrons."}, "notes": ["Sites are numbered by element in the order of the structure's list, and are given only where an element's atoms differ by 0.05 e or more.", "A Bader charge is not an oxidation state: in a salt it's usually smaller, and in an alloy it also counts how the atoms share the space.", "Our own script averages the atoms' charges, and gives any maximum of the density on a bond between two like atoms of a non-metal or metalloid to those atoms.", "Electrons between the atoms, as in an electride, count as an atom's unless the density has a maximum there.", "The values leave out spin–orbit coupling."], "structure": {"cell": {"a": 4.066, "b": 4.117, "c": 17.927}, "sites": [["Ca", "2a", 0, 0, 0], ["Ca", "2b", 0, 0.5, 0.2181], ["Au", "2a", 0, 0, 0.4206], ["Au", "2a", 0, 0, 0.5705], ["Au", "2b", 0, 0.5, 0.6704], ["In", "2b", 0, 0.5, 0.823]], "relaxed_in": "r²SCAN", "starting_structure": "a calculated one from the Alexandria database"}, "values": {"mean_charges_e": {"Ca": 1.45, "Au": -0.98, "In": 0.04}, "charges_of_unlike_sites_e": {"Ca1": 1.48, "Ca2": 1.43, "Au1": -1.02, "Au2": -0.87, "Au3": -1.05}, "mean_basin_volumes_Å3": {"Ca": 14.6, "Au": 30.4, "In": 29.7}}, "ground_state": {"method": "r²SCAN", "program": "our DFT code", "energy_above_hull_meV_per_atom": 85, "magnetic_order": "none"}, "run_times": {"this_property": ["Our DFT code, r²SCAN single point with Bader charges (6 atoms, 576 k-points): 38 s on 4 vCPUs (Intel Xeon)."]}}